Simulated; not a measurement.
{"formula": "BaSn2S5", "space_group": "Pccn", "property": "relaxed structure and ground state", "method": {"name": "r²SCAN+D4", "program": "dft", "in_general": "The crystal is relaxed with density functional theory in a plane-wave PAW code, using r²SCAN+D4, with spin. That is r²SCAN, a meta-GGA functional, with the D4 correction for dispersion forces. DFT starts from a learned potential's guess (PET-MAD or PET-OMat) where that lies near the starting structure, and from the starting structure too where the guess goes far. A few collinear magnetic orders are tried wherever a moment survives, and the relaxation keeps the starting symmetry unless such an order lowers it. All this is at 0 K, for perfectly ordered crystals, without zero-point energy, spin–orbit coupling or a Hubbard U. D4 adds an attraction between pairs of atoms, whose strength goes by their elements, their numbers of neighbours and their estimated charges, and a term for triples. For many elements the pairs' strength can change abruptly with the number of neighbours, which put steps of up to 40 meV per atom in the energies of their measured crystals as we scaled the cells. Such steps turned up with Be, Na, Mg, K, Ca, Cr, Mn, Fe, Co, Ni, Rb, Sr, Tc, Ru, Pd, In, Sn, Cs, Ba, Eu, Re, Os, Tl and Pb, though seldom with some of them. Smaller ones, of up to about 7 meV per atom, also turned up with some of the other elements, most often Mo and W."}, "notes": ["The dispersion term of r²SCAN+D4 can change abruptly with an atom's number of neighbours. As we scaled measured crystals' cells, this put steps of up to 7 meV per atom in the energies of some with Sn, and of up to 10 meV per atom in the energies of some with Ba. We didn't check this crystal or its elements' references for such a step. One could make its cell and energy wrong."], "structure": {"cell": {"a": 6.679, "b": 10.708, "c": 11.413}, "sites": [["Ba", "4c", 0.25, 0.25, 0.1986], ["Sn", "8e", 0.2464, 0.5595, 0.4721], ["S", "4d", 0.25, 0.75, 0.3456], ["S", "8e", 0.0498, 0.5282, 0.6496], ["S", "8e", 0.0709, 0.1352, 0.4363]], "relaxed_in": "r²SCAN+D4", "starting_structure": "a measured one from the Crystallography Open Database", "before_relaxation": {"space_group": "Pccn", "cell": {"a": 6.674, "b": 10.607, "c": 11.394}, "sites": [["Ba", "4c", 0.25, 0.25, 0.198], ["Sn", "8e", 0.2465, 0.5596, 0.4728], ["S", "4d", 0.25, 0.75, 0.3455], ["S", "8e", 0.0501, 0.5292, 0.6492], ["S", "8e", 0.0702, 0.1349, 0.4349]]}}, "values": {"volume_Å3_per_atom": 25.51, "density_g_per_cm3": 4.35, "formation_energy_eV_per_atom": -1.041, "band_gap_eV": 2.0, "least_direct_gap_eV": 2.08, "magnetic_order": "none"}, "measured": ["Measured at an unlisted temperature: a = 6.674 Å, b = 10.607 Å and c = 11.394 Å (Luo et al., Inorganic Chemistry, 2012; COD 4331672). The relaxed volume is 1.2% larger. In the measured cell, the relaxed fractional coordinates put every atom within 0.02 Å of its measured place."], "notes_on_the_results": {"notes": ["Relaxed BaSn₂S₅: space group Pccn, 32 atoms in the primitive cell, 25.51 Å³ per atom, 4.35 g/cm³", "Neighbours: Ba has 10 S at 3.21 to 3.56 Å. Sn has 5 S at 2.44 to 2.59 Å [SnS₅ trigonal bipyramid]. S1 has 2 Sn at 2.50 Å (109° apart) and 2 Ba at 3.38 Å. S2 has 2 Sn at 2.44 and 2.59 Å (91° apart) and 2 Ba at 3.31 and 3.56 Å. S3 has 2 Sn at 2.45 and 2.54 Å (95° apart) and 2 Ba at 3.21 and 3.45 Å. The shortest Sn–Sn distance is 3.59 Å.", "Formation energy: −1.041 eV per atom, from bcc Ba (space group Im-3m), grey Sn (space group Fd-3m) and orthorhombic S₈ (space group Fddd).", "Magnetism: no moments survive from a start with parallel spins.", "Band gap (r²SCAN+D4): 2.00 eV, indirect, from a point near k = (0, 0, 0.39) to Γ. At their nearest, the two edges' k-points lie 0.21 Å⁻¹ apart. The least direct gap is 2.08 eV, at Γ. Here k is in the reciprocal axes of the conventional cell."]}, "run_times": {"this_calculation": ["The learned potential PET-MAD, first guess at the structure, which DFT may not use (32 atoms): 12 s on 4 vCPUs (AMD EPYC).", "r²SCAN+D4 single point (32 atoms, 12 k-points, spin-polarised): 63 s on 4 vCPUs (AMD EPYC).", "r²SCAN+D4 single point (32 atoms, 54 k-points): 9 s on 16 vCPUs (AMD EPYC).", "r²SCAN+D4 relaxation (32 atoms, 12 k-points, 6 steps): 19 s on 16 vCPUs (Intel Xeon).", "r²SCAN+D4 single point with band energies, 3 runs (32 atoms, 12 k-points): from 8 s (bands at 7 k-points) to 19 s (bands at 27 k-points) on 16 vCPUs (AMD EPYC), summing to 44 s.", "Together these used 24 vCPU-minutes."]}}